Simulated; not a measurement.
{"formula": "Ag2SiTe2Se", "space_group": "Cmc2_1", "property": "lattice thermal conductivity", "of": {"temperature_K": 300}, "method": {"name": "harmonic phonons by finite displacements in r²SCAN+rVV10", "program": "Our DFT code for the forces and phonopy 4.13 for the interpolation, with our own scripts for the force constants and sums", "known_error": "In our tests of r²SCAN, 11 of 136 crystals with a measured structure had an imaginary mode, and in 7 crystals whose lowest mode was at 20i to 73i cm⁻¹, VASP's lay within 9 cm⁻¹ of it."}, "notes": ["Wavevectors q are in the reciprocal axes of the conventional cell.", "The values leave out spin–orbit coupling.", "The remaining notes are on the crystal's structure and ground state.", "r²SCAN+rVV10 puts Cu's and Ag's filled d levels too high, so such a compound's gap is typically 0.6 to 1.1 eV too narrow, and can close."], "caution": "Some of these results are doubtful; see the notes after them.", "structure": {"cell": {"a": 13.035, "b": 7.463, "c": 6.873}, "sites": [["Ag", "8b", 0.1475, 0.1585, 0], ["Si", "4a", 0, 0.355, 0.4885], ["Te", "8b", 0.1591, 0.1973, 0.3965], ["Se", "4a", 0, 0.3593, 0.8442]], "relaxed_in": "r²SCAN+rVV10", "starting_structure": "a calculated one from the Alexandria database"}, "values": {"conductivity_W_per_m_K": null}, "ground_state": {"method": "r²SCAN+rVV10", "program": "our DFT code", "energy_above_hull_meV_per_atom": 69, "magnetic_order": "none"}, "notes_on_the_results": {"notes": ["No conductivity was calculated, since the Boltzmann equation needs every phonon to be real.", "There are imaginary modes at 1 of the 6 wavevectors that were calculated. The lowest calculated mode is 8i cm⁻¹ at q = (1/2, 1/2, 0). It has 56% of its kinetic energy on Ag, 31% on Te and 12% on Se. Ag moves furthest. So the crystal would probably distort at 0 K, unless zero-point motion prevents it. Heat can make such a structure stable, which harmonic phonons can't show."]}, "run_times": {"this_property": ["Our DFT code, r²SCAN+rVV10 single point, 87 runs: from 29 s (12 atoms, 6×6×6 k-mesh) to 2.2 min (24 atoms, 108 k-points) on 16 vCPUs (AMD EPYC), summing to 1.9 h.", "Our DFT code, r²SCAN DFPT permittivity and Born charges with their ground state (12 atoms, 72 k-points, 252-point k-mesh for the density and further k-points of its own for the field's response): 4.8 min on 16 vCPUs (AMD EPYC).", "phonopy, phonon spectrum and thermal properties from given force constants (12 atoms): 5 s on 4 vCPUs (Intel Xeon).", "phonopy, phonon density of states from given force constants (12 atoms): 2 s on 4 vCPUs (Intel Xeon).", "Together these used 32 vCPU-hours."]}}